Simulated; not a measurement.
{"formula": "CaWON2", "space_group": "P1", "property": "Seebeck coefficient against doping and temperature", "of": {"carriers": "holes"}, "method": {"name": "Boltzmann equation at a constant relaxation time, on HSE06's bands with spin–orbit coupling, as our own script fitted them to its levels and r²SCAN's", "program": "The DFT code and BoltzTraP2 26.3.1", "known_error": "In our only tests with gaps over 1 eV in r²SCAN, on three oxides and TiCoSb, whose gaps reach 2.2 eV, it fell short of all 14 measured coefficients, typically by a third. Our checks add no k-points between the lines that a note describes, so a value can occasionally be off by several times what they show, above all where many bands cross near an edge, as in a supercell."}, "notes": ["Each mass is that of one parabolic band with as many holes and the same conductivity or Seebeck coefficient.", "While one sign of carrier conducts, the coefficient depends on how the relaxation time changes with energy, and not on its length. The second set of values has scattering in proportion to the density of states, which in doped crystals missed measurements by more, nearly always falling short, and sometimes had the wrong sign.", "The highest power factor is sought among the dopings of 10¹⁷ to 10²¹ per cm³ that give the coefficient the carriers' own sign, and leave the Fermi level within 0.5 eV of the gap.", "Doping only moves the Fermi level in the static crystal's bands, which is crude at 10²¹ per cm³. Phonon drag and polarons are left out, and whether the crystal can be so doped or so heated isn't calculated."], "caution": "Some of these results are doubtful; see the notes after them.", "values": {"net_doping_per_cm3": [1e+18, 1e+19, 1e+20, 1e+21], "seebeck_coefficient_microvolt_per_K": {"300 K": [586, 389, 197, 52], "600 K": [665, 467, 271, 90], "900 K": [706, 508, 310, 120]}, "seebeck_coefficient_with_scattering_by_density_of_states_microvolt_per_K": {"300 K": [549, 352, 161, 38], "600 K": [626, 428, 233, 64], "900 K": [668, 470, 273, 87]}, "seebeck_coefficient_by_axis_microvolt_per_K": {"best conducting": {"300 K": [586, 388, 197, 51], "600 K": [664, 466, 270, 89], "900 K": [704, 506, 308, 119]}, "second": {"300 K": [587, 390, 198, 54], "600 K": [668, 469, 273, 91], "900 K": [706, 508, 310, 114]}, "third": {"300 K": [583, 384, 185, null], "600 K": [648, 450, 254, 150], "900 K": [773, 582, 392, 282]}}, "conductivity_over_relaxation_time_1e18_per_ohm_m_s": {"300 K": [0.028, 0.28, 2.8, 24], "600 K": [0.026, 0.26, 2.6, 22], "900 K": [0.023, 0.23, 2.3, 20]}, "conductivity_over_relaxation_time_by_axis_1e18_per_ohm_m_s": {"best conducting": {"300 K": [0.047, 0.47, 4.7, 41], "600 K": [0.044, 0.44, 4.3, 37], "900 K": [0.039, 0.39, 3.8, 33]}, "second": {"300 K": [0.035, 0.35, 3.4, 31], "600 K": [0.033, 0.33, 3.2, 29], "900 K": [0.029, 0.29, 2.9, 25]}, "third": {"300 K": [0.0015, 0.015, 0.15, null], "600 K": [0.0012, 0.012, 0.12, 0.76], "900 K": [0.0012, 0.012, 0.12, 1.2]}}, "undoped_seebeck_coefficient_microvolt_per_K": {"900 K": -156}, "undoped_seebeck_coefficient_with_scattering_by_density_of_states_microvolt_per_K": {"900 K": -428}, "undoped_seebeck_coefficient_by_axis_microvolt_per_K": {"best conducting": {"900 K": -271}, "second": {"900 K": -656}, "third": {"900 K": 884}}, "undoped_conductivity_over_relaxation_time_1e18_per_ohm_m_s": {"900 K": 0.00045}, "undoped_conductivity_over_relaxation_time_by_axis_1e18_per_ohm_m_s": {"best conducting": {"900 K": 0.0007}, "second": {"900 K": 0.00038}, "third": {"900 K": 0.00026}}, "undoped_carriers_of_each_sign_per_cm3": {"900 K": 8100000000000000.0}, "fermi_level_below_the_valence_band_top_eV": {"300 K": [-0.11, -0.05, 0.02, 0.16], "600 K": [-0.28, -0.16, -0.04, 0.15], "900 K": [-0.47, -0.29, -0.11, 0.13]}, "conductivity_mass_in_electron_masses": {"300 K": [1.0, 1.0, 1.0, 1.2], "600 K": [1.1, 1.1, 1.1, 1.3], "900 K": [1.2, 1.2, 1.2, 1.4]}, "seebeck_mass_in_electron_masses": {"300 K": [2.1, 2.1, 2.0, 1.8], "600 K": [1.9, 1.9, 1.9, 1.6], "900 K": [1.7, 1.7, 1.7, 1.5]}, "highest_power_factor_over_relaxation_time_1e10_W_per_m_K2_s": {"300 K": 12, "600 K": 25, "900 K": 33}, "doping_at_that_power_factor_per_cm3": {"300 K": 2e+20, "600 K": 4e+20, "900 K": 5e+20}, "seebeck_coefficient_at_that_power_factor_microvolt_per_K": {"300 K": 143, "600 K": 165, "900 K": 175}, "gap_of_these_bands_eV": 1.62}, "structure": {"cell": {"a": 5.516, "b": 5.533, "c": 9.632, "alpha": 74.29, "beta": 73.61, "gamma": 60.7}, "sites": [["Ca", "1a", 0, 0, 0], ["Ca", "1a", 0.2383, 0.2488, 0.2526], ["Ca", "1a", 0.4919, 0.49, 0.4991], ["Ca", "1a", 0.7449, 0.7788, 0.7348], ["W", "1a", 0.0939, 0.1504, 0.6344], ["W", "1a", 0.3542, 0.3984, 0.8727], ["W", "1a", 0.6291, 0.6328, 0.1173], ["W", "1a", 0.8778, 0.8561, 0.3672], ["O", "1a", 0.0791, 0.9032, 0.5303], ["O", "1a", 0.5181, 0.0271, 0.5312], ["O", "1a", 0.5618, 0.3766, 0.0441], ["O", "1a", 0.7846, 0.2494, 0.3019], ["N", "1a", 0.0203, 0.4843, 0.0339], ["N", "1a", 0.2112, 0.3155, 0.7521], ["N", "1a", 0.232, 0.717, 0.255], ["N", "1a", 0.2987, 0.7505, 0.7863], ["N", "1a", 0.487, 0.9447, 0.992], ["N", "1a", 0.6839, 0.8099, 0.2595], ["N", "1a", 0.7647, 0.2073, 0.7671], ["N", "1a", 0.9605, 0.4802, 0.502]], "relaxed_in": "r²SCAN", "starting_structure": "a calculated one from the Open Quantum Materials Database"}, "ground_state": {"method": "r²SCAN", "program": "dft", "energy_above_hull_meV_per_atom": 0, "magnetic_order": "none"}, "notes_on_the_results": {"notes": ["The bands are r²SCAN's, corrected by a fit to HSE06's own levels at 40 k-points. Near the edges the fit misses a point that is left out of it by about 2 meV, on average.", "The bands have a gap of 1.62 eV, against a gap of 1.05 eV in r²SCAN with spin–orbit coupling.", "Within 0.3 eV of their top, the valence bands have maxima at the zone-boundary point k = (0.5, 0.5, 0) (one valley). Here k is in the reciprocal axes of the conventional cell. Valleys with a barrier of under 15 meV between them count as one. Where two bands cross, the interpolation can make the crossing look like a valley.", "The sums count the calculated bands' states within 1.2 eV of the band edges, with BoltzTraP2's limit on the Fermi function's argument (fd._FD_XMAX) set to 60. For the second set, our script finds the mean squared velocity at each energy in bins of 0.005 meV, on up to eight randomly shifted k-meshes.", "BoltzTraP2 interpolated the bands from 1,917 k-points that symmetry leaves distinct, and misses further points near the edges by about 1 meV. The crystal's lattice planes lie up to 9.1 Å apart, so each k-point near a band edge was put on a line of 12 across the zone, at right angles to those planes. As a check, the sums were repeated with lines of half as many, and with a Fourier series that is smoother from one line to the next, each time with other random shifts. That changes the given tables of Seebeck coefficients and conductivities by 1% or less, with a coefficient's size taken as at least 86 μV/K and at most 500. The values along an axis are null wherever it conducts under 2% as well as the best, since the fit's errors of a few meV can exceed the bands' own dispersion along it.", "The undoped values hang on the gap, and the coefficient above all on the assumption that electrons and holes have the same relaxation time. At 900 K they hold only for a perfect crystal, since a real one's defects can outnumber so few carriers. At 300 and 600 K so few carriers cross the gap that they aren't given.", "The values without an axis are for grains of all orientations side by side. In so low a symmetry the axes are the conductivity's principal ones, which are found anew at each doping and temperature. It can conduct under 5% as well along the third as it does at best, so the coefficient there is of little use.", "The remaining notes are on the crystal's structure and ground state.", "At its size, the gap in r²SCAN is typically 20 to 40% too narrow, by our tests, and can be under half the real one."]}, "run_times": {"this_property": ["r²SCAN+SOC single point with band energies, 11 runs (20 atoms, 32 k-points): from 22 s (bands at 10 k-points) to 2.2 min (bands at 77 k-points) on 16 vCPUs, summing to 12 min.", "Gaussian-process model of a hybrid's correction to the bands, 3 runs: 4 to 7 s each on 4 vCPUs (AMD EPYC), summing to 16 s.", "HSE06+SOC single point with band energies, 3 runs (20 atoms, 18 k-points, light settings): from 1.8 min (bands at 9 k-points) to 7.7 min (bands at 12 k-points) on 16 vCPUs, summing to 16 min.", "r²SCAN+SOC single point with band energies, 14 runs (20 atoms, 32 k-points): from 60 s (bands at 93 k-points) to 4.9 min (bands at 94 k-points) on 16 vCPUs (Intel Xeon), summing to 44 min.", "BoltzTraP2, band interpolation and Boltzmann transport, 3 runs (20 atoms, 18 bands): from 37 s to 47 s (both of those: 1,917 irreducible k-points) on 4 vCPUs (AMD EPYC), summing to 2.0 min.", "BoltzTraP2, band interpolation and search for valleys (20 atoms, 18 bands, 617 irreducible k-points): 7 s on 4 vCPUs (AMD EPYC).", "Together these used 19 vCPU-hours."]}}